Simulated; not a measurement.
{"formula": "Ra3Al2Ge2", "space_group": "Immm", "property": "optical response and colour of a metal", "method": {"name": "r²SCAN", "program": "dft", "known_error": "In our tests on 21 metals, its reflectance near 633 nm missed the measured one by 4 percentage points in the median, but by 19 to 28 in copper, TiN and AuAl₂, and in an earlier test by 38 in VN."}, "notes": ["The spectrum is that of independent particles, without local fields or spin–orbit coupling. The free electrons' damping isn't calculated, but taken as 0.1 eV. The transitions between bands are smeared by 0.1 eV, and their lifetimes, which would smooth peaks and dips, are left out.", "A reflectance is a flat surface's at normal incidence, and the colour is that of its mirror reflection in daylight. They and ε are means over polarisations. The film is free-standing and has that mean ε, and the sunlight is AM1.5G. The sphere is far smaller than the wavelength, and a value for a range is a mean over photon energy.", "The lowest plasmon is taken as the first energy at which ε₁ rises through zero with an ε₂ under 2, or under 5 if that zero is sharp. The strongest peak of energy loss can lie far higher.", "The remaining notes are on the crystal's structure and ground state.", "Nearly all the compounds of Ra from which the hull is built are copies of like elements' compounds, so a missing competing phase is likelier than usual."], "values": {"unscreened_plasma_energy_of_free_electrons_eV": 2.06, "least_unscreened_plasma_energy_over_polarisations_eV": 0.58, "polarisation_of_plasmon_and_onset": "along a", "lowest_plasmon_eV": 0.61, "interband_onset_eV": null, "width_of_clear_window_above_plasmon_eV": 0.0, "reflectance_percent": {"450 nm": 46, "550 nm": 43, "633 nm": 44, "650 nm": 45}, "permittivity_at_633_nm": {"ε1": 7.6, "ε2": 16}, "interband_ε2": {"0.5 eV": 5.0, "0.75 eV": 6.8, "1 eV": 13, "1.25 eV": 12, "1.5 eV": 13, "2 eV": 15, "3 eV": 13, "5 eV": 5.2}, "colour_CIELAB": {"L*": 72, "a*": 2, "b*": -2, "C*": 3}, "sunlight_absorbed_by_an_opaque_piece_percent": 57, "daylight_through_a_10_nm_film_percent": 29, "width_of_hyperbolic_range_eV": 0.24, "absorption_of_a_small_sphere_in_water_um2_per_um3": {"400 to 700 nm": 13, "700 to 1350 nm": 4.3}, "mean_interband_ε2_from_800_to_2500_nm": 10}, "structure": {"cell": {"a": 4.409, "b": 5.339, "c": 20.445}, "sites": [["Ra", "2a", 0, 0, 0], ["Ra", "4j", 0.5, 0, 0.184], ["Al", "4i", 0, 0, 0.4362], ["Ge", "4j", 0.5, 0, 0.3675]], "relaxed_in": "r²SCAN", "starting_structure": "a guess, made by putting other elements into another crystal's structure, with its cell estimated from like compounds, by learned potentials and a fit to DFT's volumes"}, "ground_state": {"method": "r²SCAN", "program": "dft", "energy_above_hull_meV_per_atom": 0, "magnetic_order": "none"}, "notes_on_the_results": {"notes": ["The free electrons' plasma energy is 2.06 eV (2.8 along a, 2.1 along b and 0.6 along c). The plasmon is given for light polarised along a, where the crystal conducts best. With the transitions between bands, the lowest plasmon lies at 0.61 eV, where that polarisation's ε₁ rises through zero and ε₂, with the free electrons' part, is 4.9. With such a loss a zero counts only if its width is under a fifth of its energy, and this one's width is 0.12 eV, which depends on the assumed damping. By axis, the lowest plasmons are: 0.61 eV along a, none under 8 eV (a zero at 0.59 eV is too damped) along b and none under 8 eV along c.", "Up to 8 eV, the mean ε₂ of the transitions between bands has a local peak of 16 at 1.9 eV. For light polarised along a, the ε₂ of the transitions between bands is already over 1 at 0.3 eV, the lowest energy that is looked at, so no onset is given. It is over 1 at the plasmon, so no clear window, in which it would stay under 1, opens there.", "At 633 nm, by axis, ε is 11 + 19i along a, 7.8 + 11i along b and 3.7 + 17i along c. Depending on the polarisation, it reflects 48% along a, 38% along b and 48% along c, a contrast of 10 points.", "Between 0.5 and 5 eV, a small sphere of it in water absorbs with its most prominent peak at 0.58 eV, where its cross-section for each volume is 6.9 μm² per μm³ and ε is −2.8 + 5.5i for the polarisation that absorbs most. By 5 eV that cross-section has risen further, to 101. The sphere's plasmon needs ε₁ near −3.5 and a small ε₂.", "From 0.3 eV, the lowest energy that is looked at, to 0.54 eV the crystal is hyperbolic: ε₁ is negative for one polarisation and positive for another, and in both larger in size than ε₂. The loss matters least at 0.33 eV, where ε is −49 + 23i along a, −22 + 23i along b and 23 + 9.5i along c. Its upper end is set by the negative ε₁, and just beyond it ε is −5.7 + 6.3i along a."]}, "run_times": {"this_property": ["r²SCAN single point with independent-particle optics (7 atoms, 336 k-points, 80 empty bands, k·p interpolation between the k-points): 72 min on 4 vCPUs (Intel Xeon)."]}}